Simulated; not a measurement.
{"title": "Selective deposition: a molecule's loss from a full layer of BuSH [butanethiol] on Cu₂O(100) with 5.6 bridging OH per nm² (a model of copper's native oxide), by H₂O [water]", "notation": "A star marks what is bound to the surface. Where an atom or a bond is called the face's, it may be the layer's.", "scope": "Only a few sorts of loss were searched, and “the by-product” is whatever leaves the layer. No other isomer of what leaves was searched.", "series": [{"series": "Selective deposition: a molecule's loss from a layer of BuSH [butanethiol] on each surface, by H₂O [water]", "what_changes": "the surface"}, {"series": "Selective deposition: a molecule's loss from a layer of each inhibitor on Cu₂O(100) with 5.6 bridging OH per nm² (a model of copper's native oxide), by H₂O [water]", "what_changes": "the inhibitor"}, {"series": "Selective deposition: a molecule's loss from a layer of BuSH [butanethiol] on Cu₂O(100) with 5.6 bridging OH per nm² (a model of copper's native oxide), by each co-reactant", "what_changes": "the co-reactant"}], "method": {"slab": "The slab was cut from the bulk crystal, with 4 planes of Cu, and an H on each outer O of both sides, so that every Cu is Cu(I) with two bonds. The whole slab was relaxed, and its lower half then held. Three anneals of 1.5 ps from 550 K in r²SCAN+rVV10 found no lower form. It carries a layer of C₄H₉S from BuSH, held by S–Cu bonds, in place of some of the face's OH (BuSH + OH* → C₄H₉S* + H₂O), with 8 in the cell, or 5.6 per nm². Learned potentials proposed that packing, and it's full by our own criterion. For each sort of loss up to three molecules were tried, from the half that the potential finds better held (or the nearest pairs, for a disulfide), and the easiest is given. A weaker one may go sooner, and the last ones later. For this record DFT relaxed all but the 56 held atoms of the slab's 216 (Cu₆₄C₃₂H₈₀S₈O₃₂), in a periodic cell of 11.96 by 11.96 Å at 90° (1.43 nm²) that is 30 Å high.", "dft": "Plane-wave PAW DFT, with a cutoff of 540 eV (around which the plane waves fade out), the Γ point alone, Gaussian smearing of 0.01 eV and a dipole correction. Each gas is one molecule in a box, at the same cutoff. Structures were converged on r²SCAN+rVV10's own forces, to 0.03 eV/Å unless a doubt says otherwise, by our optimiser, in which a learned potential only chooses the next point. Each energy is then a single point with a search for lower electronic states, magnetic ones included. The values in HSE06-D3(BJ), optB88-vdW, rev-vdW-DF2 and ωB97M-V are such single points on r²SCAN+rVV10's structures, and not those methods' own minima or saddles.", "search_for_poses": "The bound state is the lowest unreacted one that the searches for reactions met, so only places near the reacting sites were tried.", "search_for_reactions": "The sorts of reaction were chosen by rule, from the molecule's groups and the face's sites. Each was searched with the potential PET-MAD (PET-MAD-S 1.6, learned from r²SCAN without spin), with D3(BJ) added, from many docked starts at a few sites of each kind, by climbing from half-made bonds and by driving them. DFT followed the likeliest paths of the likeliest sorts, going by their tops and by how firmly their products are held. A product is its own path's, where one was joined, and a lower one may lie at another site. A saddle has a negative curvature in DFT, and was followed down on both sides. No barrier was searched for between the gas, the bound state and a path's own start. A lower path, or another reaction altogether, may exist.", "warnings": "The optimiser's points go through the program's interface for dynamics, which can warn of a trajectory's energy whenever the search jumps to an unrelated structure. A real change of electronic state at a given structure shows against its single point, and is then listed as a doubt.", "states": "All of these are r²SCAN+rVV10's, unless a key names another method. An atom's number is its place in the cell, and a bonded neighbour is any atom within about 1.3 times the sum of the covalent radii, which at a saddle can be a mere contact. An imaginary wavenumber is from DFT's curvature along a direction that the optimiser's model gave, so its size is a lower limit. A slab's gap and edges are those of the whole thin slab at its k-points, surface states and underside included, so they aren't the material's own. Where a molecule has no bound empty level, its LUMO is a state of its box. The dipole is the whole cell's, and is positive where its positive end is on top. Lists of vibrations hold the other atoms still, and so can give a smaller imaginary one. Positions are those of the molecule and the atoms that hold it, with the vacuum along +z."}, "known_errors": ["This method's transition states missed our check against measurements: r²SCAN+rVV10 put 18 of 19, mostly of small molecules on silicon and metals, lower against the gas than experiments do, and was off by 0.38 eV on average (76% of their mean size, or 3.7 decades in a rate at 250 °C), and rev-vdW-DF2 by 0.30 eV (59%). A second check judged r²SCAN+rVV10's mean errors by pass marks that we fixed beforehand. Its measurements are mostly of small molecules, and its desorptions mostly of weakly bound ones, near 200 K. The 55 free-energy barriers to desorption from metals were 22% off, mostly too high, which passes, but is no better than guessing one value for all (rev-vdW-DF2 was 30% off, mostly too low, and misses). Without Au and Ag r²SCAN+rVV10's error is 32%, which would miss. The 31 on bare oxides and graphite were 18% off, which passes (rev-vdW-DF2 was 29% off, and misses). The 20 prefactors of desorption were 1.5 decades off, mostly too high, which only just passes, but is no better than guessing one value for all. The 16 free-energy barriers to a first reaction on metals were 26% off, mostly too low, which misses (rev-vdW-DF2 was 26% off, mostly too low, and misses). The 14 free-energy barriers to a layer's decomposition on metals were 51% off, mostly too high, which misses, and is no better than guessing one value for all (rev-vdW-DF2 was 50% off, and misses). The worst was four times too high, in a perfect layer that left its fragments no free site, and 3 more layers gave no value. The 10 chances that a precursor reacts at a collision were 4.2 decades off, too high in 8, which misses, and is no better than guessing one value for all (rev-vdW-DF2 was 4.0 decades off, too high in 8, and misses). About half of those references are our estimates from the dose that saturates a face, whereas the calculation is for its best site. The 12 chances that H₂ or CH₄ reacts at a collision with a metal were 1.6 decades off, too high in 12, which passes (rev-vdW-DF2 was 1.0 decades off, too high in 10, and passes). The 43 full layers' densities were 27% off, which misses. On metals the outcome was right for 42 of 43 molecules that react on heating, and 18 of 27 that leave whole, which misses. Another 5 of its slowest cases hadn't ended. No rate was checked for a precursor of Mo, Ru or Hf, on a native oxide, or for any precursor on a layer.", "Outside the rates, energies are electronic ones, extrapolated to no smearing, with no zero-point, thermal or entropy terms and no spin–orbit coupling. They hold for this slab and coverage, and the slab's size wasn't varied for this case.", "The layer is one small, perfect patch, and its neighbours' rearranging adds noise to every energy. A molecule beside a gap, a step or an earlier loss may go much sooner. One that has made further bonds to the face or to its neighbours, which this layer leaves out, may go much later.", "These are calculated steps on ideal slabs, and no forecast of whether or where a film grows, even where the methods agree. A rule that we built on such steps called 22 of 50 published cases of selective deposition rightly (44%), where always saying “no selectivity” gets 25."], "doubts": ["A real native oxide is disordered, can have Cu(II) at its top, and has the metal beneath it. This slab has none of those, and no Cu that lacks a bond."], "binding": {"value": {"quantity": "adsorption energy, which is negative where it binds. With its sign turned it's the barrier to desorption, if none lies in the way of adsorption", "eV": {"r²SCAN+rVV10": -0.15, "HSE06-D3(BJ)": -0.13, "optB88-vdW": -0.16, "rev-vdW-DF2": -0.12, "ωB97M-V": -0.14}, "agreement": "The slab's 5 methods with dispersion agree on the sign, and span 0.04 eV, or 27% of r²SCAN+rVV10's value."}, "held_by": "no bond or hydrogen bond, going by distances", "shortest_distances_Å": {"its H to the face's C": 2.48}, "states": {"the surface alone": {"bonded_neighbours_Å": {"C119": "H126 1.09, H124 1.09, H125 1.09, C120 1.52", "H126": "C119 1.09"}, "bader_charges_e": {"C119": 0.04, "H126": -0.02}, "gap_eV": {"r²SCAN+rVV10": 1.23, "HSE06-D3(BJ)": 2.44}, "band_edges_from_the_vacuum_eV": {"r²SCAN+rVV10": {"highest_filled": -3.6, "lowest_empty": -2.37}, "HSE06-D3(BJ)": {"highest_filled": -4.34, "lowest_empty": -1.9}}, "dipole_e_Å": 0.46}, "the free molecule": {"bonded_neighbours_Å": {"O217": "H218 0.96, H219 0.96", "H218": "O217 0.96"}, "bader_charges_e": {"O217": -1.13, "H218": 0.57}, "homo_lumo_gap_eV": {"r²SCAN+rVV10": 7.22, "HSE06-D3(BJ)": 7.97}}, "the bound molecule": {"bonded_neighbours_Å": {"C119": "H124 1.09, H126 1.09, H125 1.10, C120 1.52", "H126": "C119 1.09", "O217": "H219 0.96, H218 0.96", "H218": "O217 0.96"}, "bader_charges_e": {"C119": 0.03, "H126": -0.03, "O217": -1.15, "H218": 0.57, "sum over the atoms from the gas": 0.0}, "gap_eV": {"r²SCAN+rVV10": 1.23, "HSE06-D3(BJ)": 2.44}, "dipole_e_Å": 0.65}}, "vibrations": {"method": "r²SCAN+rVV10, harmonic, with imaginary wavenumbers written as negative", "moving_atoms": "H2O", "zero_point_energy_less_the_reactants_eV": 0.03, "wavenumbers_per_cm": [3891, 3782, 1635, 214, 136, 80, 77, 55, -54]}, "positions_Å": "C119 1.87 10.42 20.17; C120 1.58 11.30 18.96; H124 1.92 9.36 19.90; H125 2.83 10.67 20.63; H126 1.08 10.51 20.93; O217 1.89 13.26 22.05; H218 1.92 12.36 21.71; H219 1.76 13.16 22.99"}, "reactions": [{"sort": "the group's replacement by the co-reactant", "equation": "C₄H₉S* + H₂O → BuSH + OH*", "outcome": "DFT joined no sound path from the reactants to the product. A further search near the proposed top found a saddle.", "values": [{"quantity": "barrier, from the bound molecule to the highest saddle", "eV": {"r²SCAN+rVV10": 1.91, "HSE06-D3(BJ)": 2.29, "optB88-vdW": 2.1, "rev-vdW-DF2": 2.06, "ωB97M-V": 2.46}, "agreement": "The slab's 5 methods with dispersion span 0.55 eV, or 29% of r²SCAN+rVV10's value."}, {"quantity": "energy of the highest saddle, from the reactants apart", "eV": {"r²SCAN+rVV10": 1.75, "HSE06-D3(BJ)": 2.16, "optB88-vdW": 1.94, "rev-vdW-DF2": 1.94, "ωB97M-V": 2.32}, "agreement": "The slab's 5 methods with dispersion agree on the sign, and span 0.57 eV, or 33% of r²SCAN+rVV10's value."}, {"quantity": "reaction energy with the by-product in the gas, from the reactants apart", "eV": {"r²SCAN+rVV10": 1.35, "HSE06-D3(BJ)": 1.57, "optB88-vdW": 1.44, "rev-vdW-DF2": 1.29, "ωB97M-V": 1.54}, "agreement": "The slab's 5 methods with dispersion agree on the sign, and span 0.28 eV, or 21% of r²SCAN+rVV10's value."}], "states": [{"state": "the saddle", "lengths_Å": {"H218–S137": 1.47, "O217–Cu93": 1.95, "O217–H218": 1.43, "S137–Cu85": 2.15, "S137–Cu93": 2.59}, "imaginary_wavenumber_per_cm": 646, "bonded_neighbours_Å": {"Cu85": "O78 1.86, S137 2.15, Cu90 2.59, Cu58 2.79, Cu69 2.79", "Cu93": "O80 1.89, O217 1.95, Cu88 2.57, Cu61 2.60, S137 2.59", "S137": "H218 1.47, C136 1.82, Cu85 2.15, Cu93 2.59", "O217": "H219 0.97, Cu93 1.95", "H218": "S137 1.47"}, "bader_charges_e": {"Cu85": 0.53, "Cu93": 0.62, "S137": -0.32, "O217": -1.16, "H218": 0.32}, "gap_eV": {"r²SCAN+rVV10": 1.2, "HSE06-D3(BJ)": 2.4}, "dipole_e_Å": 0.55}, {"state": "the surface after the step", "is": "a minimum", "lengths_Å": {"O217–Cu88": 1.86}, "bonded_neighbours_Å": {"Cu88": "O73 1.84, O217 1.86, Cu64 2.83", "Cu96": "O75 1.84, O217 1.85", "O217": "H219 0.97, Cu96 1.85, Cu88 1.86"}, "bader_charges_e": {"Cu88": 0.6, "Cu96": 0.6, "O217": -1.15}, "gap_eV": {"r²SCAN+rVV10": 1.22, "HSE06-D3(BJ)": 2.44}, "band_edges_from_the_vacuum_eV": {"r²SCAN+rVV10": {"highest_filled": -3.68, "lowest_empty": -2.46}, "HSE06-D3(BJ)": {"highest_filled": -4.43, "lowest_empty": -2.0}}, "dipole_e_Å": 0.4, "other_bonds_since_the_reactants": "Cu96–O217 formed"}], "vibrations_at_its_top": {"method": "r²SCAN+rVV10, harmonic, with imaginary wavenumbers written as negative", "note": "The whole molecule that moves in these is another of the layer's. Of the one that reacts, only the atoms at or beside its changing bonds move.", "moving_atoms": "C4H11OS2", "zero_point_energy_less_the_reactants_eV": -0.06}, "positions_Å": {"the surface after the step": "Cu61 10.49 5.98 11.86; O78 8.99 9.02 12.95; O80 8.93 2.96 12.92; Cu85 9.15 7.41 13.89; Cu88 11.98 4.37 13.83; Cu93 9.13 4.53 13.90; Cu96 12.01 1.54 13.83; C136 8.33 5.99 16.69; S137 9.64 5.97 15.39; O217 12.06 2.95 15.02; H219 11.25 2.93 15.54"}}], "rates": {"about": "Rates are by transition-state theory, from each named method's energies on r²SCAN+rVV10's structures, with a value for each temperature. The spread is the range of the methods' logarithms. rev-vdW-DF2 and optB88-vdW are close kin, so their agreement shows little. Gases are ideal, with their translation, rigid rotation, symmetry number and spin. Calculated vibrations are r²SCAN+rVV10's harmonic ones, of the whole molecule and of the surface's light atoms that it engages. A small imaginary one counts as real, and any under 50 cm⁻¹ is raised to that. Every site is taken to cover 0.2 nm², to match the calculated one, to ignore its neighbours and to trap each molecule that strikes it while it's empty. Desorption follows from that by detailed balance. “At once” marks a constant over kT/h, about 10¹³ s⁻¹, where this theory fails and no spread is given. A reaction's rate is how fast an unreacted site is converted for good, if that were its only reaction. A layer's group that leaves as a molecule counts as lost only once it's in the gas. The rate includes the wait for a molecule, so it can't exceed the collisions, and methods that all reach that limit may still differ on the barrier. Tunnelling, other conformers and a weakly bound molecule's free gliding are left out, so the spread isn't the whole error. These are single steps on an ideal face, and not rates of growth.", "celsius": [150, 250, 350, 450], "gas_pressure_Pa": 10, "log10_collisions_with_a_site_per_second": [4.8, 4.7, 4.7, 4.7], "the_whole_molecule": {"vibrations": "calculated", "entropy_of_adsorption_J_per_mol_K_at_250_C_and_1_bar": -88, "desorption": {"log10_prefactor_per_second_at_250_C": 13.1, "arrhenius_activation_energy_eV_at_250_C": {"r²SCAN+rVV10": 0.04, "rev-vdW-DF2": 0.01, "optB88-vdW": 0.05, "HSE06-D3(BJ)": 0.02, "ωB97M-V": 0.03}, "log10_rate_constant_per_second": {"r²SCAN+rVV10": [12.6, 12.7, 12.8, 12.8], "rev-vdW-DF2": ["at once", 13.0, 13.0, 13.0], "optB88-vdW": [12.5, 12.6, 12.7, 12.7], "HSE06-D3(BJ)": [12.8, 12.9, 12.9, 12.9], "ωB97M-V": [12.7, 12.8, 12.8, 12.8], "spread": [null, 0.4, 0.3, 0.3]}}, "log10_share_of_sites_taken_if_it_did_not_react": {"r²SCAN+rVV10": [-7.8, -8.0, -8.1, -8.1], "rev-vdW-DF2": [-8.2, -8.3, -8.3, -8.3], "optB88-vdW": [-7.7, -7.9, -8.0, -8.1], "HSE06-D3(BJ)": [-8.1, -8.2, -8.2, -8.2], "ωB97M-V": [-7.9, -8.0, -8.1, -8.1], "spread": [0.5, 0.4, 0.3, 0.2]}}, "reactions": [{"equation": "C₄H₉S* + H₂O → BuSH + OH*", "vibrations": "calculated", "over_its_transition_state_from_the_bound_molecule": {"log10_prefactor_per_second_at_250_C": 9.7, "arrhenius_activation_energy_eV_at_250_C": {"r²SCAN+rVV10": 1.75, "rev-vdW-DF2": 1.91, "optB88-vdW": 1.94, "HSE06-D3(BJ)": 2.14, "ωB97M-V": 2.31}, "log10_rate_constant_per_second": {"r²SCAN+rVV10": [-11.2, -7.2, -4.5, -2.5], "rev-vdW-DF2": [-13.1, -8.7, -5.7, -3.6], "optB88-vdW": [-13.5, -9.0, -6.0, -3.8], "HSE06-D3(BJ)": [-15.7, -10.9, -7.6, -5.2], "ωB97M-V": [-17.8, -12.5, -9.0, -6.4], "spread": [6.6, 5.3, 4.5, 3.9]}}, "log10_chance_that_a_colliding_molecule_reacts_before_it_leaves": {"r²SCAN+rVV10": [-23.8, -19.9, -17.2, -15.3], "rev-vdW-DF2": [-26.0, -21.7, -18.7, -16.6], "optB88-vdW": [-26.0, -21.7, -18.7, -16.6], "HSE06-D3(BJ)": [-28.6, -23.8, -20.5, -18.1], "ωB97M-V": [-30.5, -25.3, -21.8, -19.2], "spread": [6.7, 5.4, 4.6, 3.9]}, "log10_rate_per_site_per_second": {"r²SCAN+rVV10": [-19.0, -15.2, -12.5, -10.6], "rev-vdW-DF2": [-21.2, -17.0, -14.1, -11.9], "optB88-vdW": [-21.2, -16.9, -14.0, -11.9], "HSE06-D3(BJ)": [-23.8, -19.1, -15.8, -13.4], "ωB97M-V": [-25.7, -20.6, -17.1, -14.5], "spread": [6.7, 5.4, 4.6, 3.9]}}]}, "run_times": ["r²SCAN+rVV10 relaxation, with the learned potential PET-MAD choosing the steps, 6 runs (204 to 219 atoms): 70 to 278 s each on 16 vCPUs (AMD EPYC, Intel Xeon).", "r²SCAN+rVV10 single point, with a search for lower electronic states, 7 runs (204 to 219 atoms): 242 to 318 s each on 16 vCPUs (AMD EPYC, Intel Xeon).", "r²SCAN+rVV10 relaxation of a molecule in the DFT code, with the learned potential PET-MAD choosing the steps, 2 runs (3 to 15 atoms): 14 to 51 s each on 8 vCPUs (AMD EPYC).", "r²SCAN+rVV10 single point of a molecule in the DFT code, with a search for lower electronic states, 2 runs (3 to 15 atoms): 15 to 51 s each on 8 vCPUs (AMD EPYC).", "search for the step's paths with the learned potential PET-MAD and D3(BJ) (219 atoms): 6,771 s on 32 vCPUs (AMD EPYC).", "r²SCAN+rVV10 search for saddles and their ends in the DFT code, with the learned potential PET-MAD choosing the steps (219 atoms): 4,686 s on 16 vCPUs (AMD EPYC).", "search for the lowest product with the learned potential PET-MAD and D3(BJ) (219 atoms): 757 s on 32 vCPUs (AMD EPYC).", "r²SCAN+rVV10 search near a path's top in the DFT code, with the learned potential PET-MAD choosing the steps (219 atoms): 1,013 s on 16 vCPUs (AMD EPYC).", "rev-vdW-DF2 single point, with a search for lower electronic states, 4 runs (204 to 219 atoms): 137 to 171 s each on 16 vCPUs (AMD EPYC, Intel Xeon).", "optB88-vdW single point, with a search for lower electronic states, 4 runs (204 to 219 atoms): 133 to 198 s each on 16 vCPUs (AMD EPYC).", "HSE06-D3(BJ) single point, with a search for lower electronic states, 4 runs (204 to 219 atoms): 25 to 33 s each on one H200.", "ωB97M-V single point, with a search for lower electronic states, 4 runs (204 to 219 atoms): 65 to 86 s each on one H200.", "anneals by molecular dynamics, and relaxations with a learned potential, and not DFT (204 atoms): 32 s on one shared H100.", "rev-vdW-DF2 single point of a molecule in the DFT code, with a search for lower electronic states, 2 runs (3 to 15 atoms): 9 to 36 s each on 8 vCPUs (AMD EPYC).", "optB88-vdW single point of a molecule in the DFT code, with a search for lower electronic states, 2 runs (3 to 15 atoms): 16 to 32 s each on 8 vCPUs (AMD EPYC).", "HSE06-D3(BJ) single point of a molecule in the DFT code, with a search for lower electronic states, 2 runs (3 to 15 atoms): 10 to 85 s each on 8 vCPUs (AMD EPYC, Intel Xeon).", "ωB97M-V single point of a molecule in the DFT code, with a search for lower electronic states, 2 runs (3 to 15 atoms): 44 to 119 s each on 8 vCPUs (AMD EPYC).", "r²SCAN+rVV10 force constants by finite differences in the DFT code, 7 runs (204 to 219 atoms): 301 to 2,469 s each on 16 vCPUs (AMD EPYC).", "r²SCAN+rVV10 force constants by finite differences in the DFT code, 2 runs (3 to 15 atoms): 57 to 639 s each on 8 vCPUs (AMD EPYC)."]}